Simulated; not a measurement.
{"formula": "Y4Nb2Sn3C3", "space_group": "C2/c", "property": "orbital make-up of the electronic states", "method": {"name": "r²SCAN, with Löwdin's projections of the states", "program": "our DFT code", "known_error": "In our tests on 61 crystals, our DFT code and VASP agreed within 0.05 eV on a centre and 1 point on a share nine times in ten, but another choice of orbitals often changes a share by 10 to 60% of itself, and typically moves a centre by 0.1 eV, or by 0.3 for an early metal's d and 0.7 for a metal's p."}, "notes": ["Our DFT code projects the states on free atoms' orbitals, made orthogonal by Löwdin's method, and our own script averages over energy, so counts and shares are approximate.", "A shell's centre is the mean energy of the middle 80% of its filled states, over all its element's atoms, and its marks are the means around their 10% and 90% points. Its count includes its share of the bonds, so a formally empty shell has one too.", "Energies are from the Fermi level, and states are counted down to −17 eV. A shell may have gaps between its marks, so its centre is a mean and needn't be a level. Weight in a distant band can pull a mark far out, and the centre too.", "Densities of states are of both spins, and are converged to about 5%, except beside narrow peaks and in dips. Those at the Fermi level are averaged over about 0.1 eV, so beside a steep edge they take in its tail.", "The rest of the states lies in shells that aren't named, such as most elements' outer s, or in no orbital, as between the atoms. Most metals' empty p shells aren't projected on, so their neighbours' counts and shares take in part of that weight.", "The d shell of Y is wide enough to take in part of the neighbours' states, so its weight in the filled states and at the Fermi level can be too high.", "These states are calculated without spin–orbit coupling, which would split Sn 5p."], "values": {"filled_shells": {"Y 4d": {"electrons_per_atom": 2.0, "centre_eV": null, "lower_mark_eV": null, "upper_mark_eV": -0.5}, "Nb 4d": {"electrons_per_atom": 4.0, "centre_eV": -2.77, "lower_mark_eV": null, "upper_mark_eV": -0.6}, "Sn 5s": {"electrons_per_atom": 1.4, "centre_eV": -7.45, "lower_mark_eV": -9.7, "upper_mark_eV": -3.8}, "Sn 5p": {"electrons_per_atom": 2.8, "centre_eV": -2.61, "lower_mark_eV": null, "upper_mark_eV": -1.0}, "C 2p": {"electrons_per_atom": 3.2, "centre_eV": -2.97, "lower_mark_eV": -4.2, "upper_mark_eV": -1.8}}, "states_at_the_fermi_level_per_eV_per_atom": 0.38, "mean_states_per_eV_per_atom_in_ranges_from_the_fermi_level": {"−1.5 to 0 eV": 0.38, "−0.3 to 0 eV": 0.36, "0 to 0.3 eV": 0.36, "0 to 1.5 eV": 0.45}, "shares_at_the_fermi_level_percent": {"Y 4d": 39, "Nb 4d": 36, "Sn 5p": 12, "C 2p": 7, "Sn 5s": 1, "the rest": 4}, "states_at_the_fermi_level_per_eV_per_atom_of_its_element": {"Y 4d": 0.45, "Nb 4d": 0.82, "Sn 5s": 0.017, "Sn 5p": 0.19, "C 2p": 0.11}}, "structure": {"cell": {"a": 10.479, "b": 6.099, "c": 15.171, "beta": 103.85}, "sites": [["Y", "8f", 0.1157, 0.0741, 0.0932], ["Y", "8f", 0.2129, 0.0888, 0.4068], ["Nb", "8f", 0.0625, 0.4126, 0.9273], ["Sn", "4e", 0, 0.8629, 0.25], ["Sn", "8f", 0.1416, 0.4421, 0.2469], ["C", "4c", 0.25, 0.25, 0], ["C", "8f", 0.074, 0.2777, 0.5002]], "relaxed_in": "r²SCAN", "starting_structure": "a calculated one from the Open Quantum Materials Database"}, "ground_state": {"method": "r²SCAN", "program": "our DFT code", "energy_above_hull_meV_per_atom": 82, "magnetic_order": "none"}, "notes_on_the_results": {"notes": ["Part of Y 4d lies far down, among the s bands, which pull its lower mark down to −8.3 eV, and can pull its centre too, which comes out at −2.67 eV, so neither is given as a value.", "Part of Nb 4d lies far down, among the s bands, which pull its lower mark down to −7.1 eV, so that isn't given as a value.", "Part of Sn 5p lies far down, among the s bands, which pull its lower mark down to −6.3 eV, so that isn't given as a value.", "Within 1.5 eV of the Fermi level the density of states, per eV and atom and averaged over about 0.1 eV, is highest (0.75) at the lower end of that range. Within 1.5 eV of the Fermi level it is lowest (0.26) at −1.20 eV."]}, "run_times": {"this_property": ["Our DFT code, r²SCAN single point with density of states (24 atoms, 7×7×7 k-mesh, 13×13×13 k-mesh for the density of states): 6.7 min on 16 vCPUs (Intel Xeon)."]}}